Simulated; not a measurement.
{"formula": "Ba2LaAu", "space_group": "P4mm", "property": "relaxed structure and formation energy", "method": {"name": "r²SCAN", "program": "dft", "known_error": "On alloys and other crystals with few anions or none in our tests, it missed measured formation enthalpies by 0.05 eV per atom and volumes by 1.5% on average. Its competing phases and elements may have used any of our builds. Put on one zero, their energies agreed within 0.13 meV per atom in nine of ten, but about one magnetic run in fifty ended in another state."}, "notes": ["A learned potential took the relaxation's first steps, and DFT finished it. No distortion of lower symmetry was looked for, except any that an order of spins or orbitals brings, so the crystal may be unstable against one.", "The values with spin–orbit coupling rest on a further run, with no atom moved and the spins started along c. All the others leave it out.", "The hull is built from a list of measured and predicted phases of these elements, in the same method. Most of those were relaxed by a learned potential and then loosely by DFT, which in a few left the potential's cell as it was.", "In our tests the cohesive energies of 22 transition metals missed by 0.4 eV per atom on average, and a compound carries its elements' errors in proportion.", "The states at the Fermi level are averaged over about 0.1 eV.", "A label such as Ba1 counts that element's sites, in the structure's order.", "The formation energy is relative to bcc Ba, double hcp La and fcc Au.", "Our list of phases has no other structure of this formula, so none was compared.", "r²SCAN can give a metal moments that are too large, or that the real one lacks, and can choose the wrong order."], "caution": "Some of these results are doubtful; see the notes after them.", "structure": {"cell": {"a": 3.984, "c": 10.864}, "sites": [["Ba", "1a", 0, 0, 0], ["Ba", "1b", 0.5, 0.5, 0.358], ["La", "1a", 0, 0, 0.6721], ["Au", "1b", 0.5, 0.5, 0.7963]], "relaxed_in": "r²SCAN", "before_relaxation": {"source": "a calculated one from the Alexandria database", "space_group": "P4mm", "cell": {"a": 4.009, "c": 10.535}, "sites": [["Ba", "1a", 0, 0, 0], ["Ba", "1b", 0.5, 0.5, 0.3519], ["La", "1a", 0, 0, 0.657], ["Au", "1b", 0.5, 0.5, 0.7898]]}}, "values": {"formation_energy_eV_per_atom": -0.381, "energy_above_hull_meV_per_atom": 74, "cohesive_energy_eV_per_atom": 3.24, "band_gap_eV": 0.0, "states_at_fermi_level_per_eV_per_atom": 0.86, "unenhanced_sommerfeld_coefficient_mJ_per_K2_per_mol_of_atoms": 2.03, "density_g_per_cm3": 5.88, "volume_Å3_per_atom": 43.11, "magnetic_order": "ferromagnetic", "kind_of_order_is_decided_in_this_method": false, "net_moment_μB_per_formula_unit": 0.66, "formation_energy_with_spin_orbit_eV_per_atom": -0.39, "band_gap_with_spin_orbit_eV": 0.0, "states_at_fermi_level_with_spin_orbit_per_eV_per_atom": 0.86, "dimensions_of_bonding": 3, "is_polar": true, "nearest_neighbours_Å": {"La–Au": 3.12, "Ba–La": 3.56, "Ba–Ba": 3.98}, "neighbours": {"Ba1": "1 La at 3.56 Å, 4 Au at 3.58 Å and 8 Ba (4 at 3.98 and 4 at 4.80 Å)", "Ba2": "8 Ba (4 at 3.98 and 4 at 4.80 Å), 4 La at 4.42 Å and 1 Au at 4.76 Å", "La": "4 Au at 3.12 Å, 5 Ba (1 at 3.56 and 4 at 4.42 Å) and 4 La at 3.98 Å", "Au": "4 La at 3.12 Å and 4 Ba at 3.58 Å"}, "shortest_distances_of_other_pairs_Å": {"Au–Au": 3.98}, "lowest_mixture_of_other_formulas": [{"formula": "Ba3Au", "space_group": "P6_322", "share_of_atoms": 0.5, "formation_energy_eV_per_atom": -0.436, "structure_is_from": "our own calculations"}, {"formula": "La2Au", "space_group": "Pnma", "share_of_atoms": 0.375, "formation_energy_eV_per_atom": -0.632, "structure_is_from": "the Materials Project"}, {"formula": "Ba", "share_of_atoms": 0.125}], "energy_above_that_mixture_meV_per_atom": 74}, "notes_on_the_results": {"notes": ["The magnetic order is undecided, since no order with opposed spins was tried."]}, "run_times": {"relaxation_and_ground_state": ["The learned potential PET-MAD, first guess at the structure, which DFT may not use (4 atoms): 16 s on 4 vCPUs (Intel Xeon).", "r²SCAN single point, 4 runs (4 atoms): from 14 s (196 k-points, light settings) to 51 s (196 k-points, spin-polarised, light settings) on 4 vCPUs (Intel Xeon), summing to 2.3 min.", "r²SCAN relaxation, 2 runs (4 atoms, 256 k-points): 33 s (5 steps) and 1.9 min (spin-polarised, 6 steps) on 4 vCPUs (Intel Xeon).", "r²SCAN relaxation, 2 runs (4 atoms, 1,200 k-points, 4 steps): 20 s and 71 s (spin-polarised) on 16 vCPUs (Intel Xeon).", "r²SCAN single point with band energies (4 atoms, 1,200 k-points, bands at 126 k-points, spin-polarised): 59 s on 16 vCPUs (Intel Xeon).", "r²SCAN single point with density of states (4 atoms, 1,000 k-points, spin-polarised): 73 s on 16 vCPUs (Intel Xeon).", "r²SCAN+SOC single point with density of states (4 atoms, 1,000 k-points): 3.4 min on 16 vCPUs (Intel Xeon).", "Together these used 2.2 vCPU-hours."]}}